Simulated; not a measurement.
{"formula": "CaNb2O6", "space_group": "Pbcn", "property": "relaxed structure and ground state", "method": {"name": "BLYP", "program": "dft", "in_general": "The crystal is relaxed with density functional theory in a plane-wave PAW code, using BLYP, a GGA functional, with spin. DFT starts from a learned potential's guess (PET-MAD or PET-OMat) where that lies near the starting structure, and from the starting structure too where the guess goes far. A few collinear magnetic orders are tried wherever a moment survives, and the relaxation keeps the starting symmetry unless such an order lowers it. All this is at 0 K, for perfectly ordered crystals, without zero-point energy, spin–orbit coupling, a Hubbard U or long-range dispersion forces."}, "structure": {"cell": {"a": 15.189, "b": 6.037, "c": 5.282}, "sites": [["Ca", "4c", 0, 0.2058, 0.25], ["Nb", "8d", 0.1655, 0.3177, 0.7188], ["O", "8d", 0.0871, 0.1142, 0.6082], ["O", "8d", 0.1038, 0.4219, 1.0193], ["O", "8d", 0.2447, 0.3547, 0.3957]], "relaxed_in": "BLYP", "starting_structure": "a measured one from the Crystallography Open Database", "before_relaxation": {"space_group": "Pbcn", "cell": {"a": 14.926, "b": 5.752, "c": 5.204}, "sites": [["Ca", "4c", 0, 0.2244, 0.25], ["Nb", "8d", 0.1653, 0.3166, 0.7013], ["O", "8d", 0.0893, 0.0997, 0.596], ["O", "8d", 0.1003, 0.428, 0.9944], ["O", "8d", 0.2424, 0.3649, 0.3734]]}}, "values": {"volume_Å3_per_atom": 13.46, "density_g_per_cm3": 4.41, "formation_energy_eV_per_atom": -3.042, "band_gap_eV": 3.7, "least_direct_gap_eV": 3.71, "magnetic_order": "none"}, "measured": ["Measured at an unlisted temperature: a = 14.926 Å, b = 5.752 Å and c = 5.204 Å (Cummings and Simonsen, American Mineralogist 55, 90, 1970; COD 9000191). The relaxed volume is 8.4% larger. In the measured cell, the relaxed fractional coordinates put every atom within 0.15 Å of its measured place."], "notes_on_the_results": {"notes": ["Relaxed CaNb₂O₆: space group Pbcn, 36 atoms in the primitive cell, 13.46 Å³ per atom, 4.41 g/cm³", "Neighbours: Ca has 8 O (6 at 2.37 to 2.46 and 2 at 3.09 Å) [2 more O at 3.68 Å]. Nb has 6 O (5 at 1.81 to 2.11 and 1 at 2.50 Å) [NbO₆ octahedron, uneven bonds, angles 71 to 105°]. O1 has 1 Nb at 1.81 Å and 2 Ca at 2.37 and 2.46 Å. O2 has 2 Nb at 1.95 and 2.11 Å (116° apart) and 2 Ca at 2.38 and 3.09 Å. O3 has 3 Nb (1 at 1.95, 1 at 2.10 and 1 at 2.50 Å, the nearest two 137° apart). The shortest Nb–Nb distance is 3.44 Å, Ca–Nb 3.59 Å and Ca–Ca 3.63 Å.", "Formation energy: −3.042 eV per atom, from fcc Ca (space group Fm-3m), bcc Nb (space group Im-3m) and O₂ molecules.", "Magnetism: no moments survive from a start with parallel spins.", "Band gap (BLYP): 3.70 eV, indirect, from a point near k = (0, 0, 0.33) to Γ. The least direct gap is 3.71 eV, at Γ. Here k is in the reciprocal axes of the conventional cell."]}, "run_times": {"this_calculation": ["BLYP single point, 2 runs (36 atoms): 39 s (80 k-points) and 73 s (24 k-points, spin-polarised) on 4 vCPUs (AMD EPYC).", "BLYP relaxation (36 atoms, 24 k-points, 13 steps): 89 s on 16 vCPUs (AMD EPYC).", "BLYP single point with band energies (36 atoms, 24 k-points, bands at 48 k-points): 15 s on 16 vCPUs (AMD EPYC).", "BLYP single point with band energies (36 atoms, 24 k-points, bands at 11 k-points): 32 s on 4 vCPUs (AMD EPYC).", "Together these used 37 vCPU-minutes."]}}